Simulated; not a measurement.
{"material": "amorphous SiO₂/largely crystalline HfO₂ with an oxide layer of 75% Na and 25% Mo", "family": "dipole layers between amorphous silica and largely crystalline hafnia", "design": {"dopant": "Na", "codopant": "Mo", "share": 25}, "added_cations_1e14_per_cm2": {"Mo": 1.81, "Na": 5.44}, "method": "Learned potentials made this structure. NEP89 quenched the two films, and PET-MAD relaxed them, and then, with every mass set to 25 u, melted the middle of the stack at 5000 K, held it at 3200 K for 4.5 ps, cooled it to 1400 K in 9 ps and then to 100 K, and relaxed it. r²SCAN at 500 eV (PAW, Γ point, dipole correction) then relaxed it for up to 12 steps, towards 0.12 eV/Å. Atoms tagged 0 stayed where the potentials put them, and those tagged 2 moved as one body. The undoped stacks' and crystalline oxides' values were calculated beforehand in the DFT code, with the same PAW files. A threshold shift is the vacuum step of a blank, which is the same stack with a layer of HfO₂, less this stack's.", "check_against_measurements": "This method missed its check: for six elements, differences between mean shifts were 0.32 V off, where 0.25 was allowed and predicting no change gives 0.44. That supports a large change's direction, and not its size. The other quantities are unchecked. No measured shift was compared for Mo. No measured shift was compared for Na.", "limits": "There is no silicon channel, gate metal or fixed charge, and the layer was put at the interface by hand. The potentials have no explicit long-range electrostatics. PET-MAD's energies favour large dipoles more than r²SCAN's do, so it probably exaggerates differences between layers. The slab's free faces can set its gap. The melt's height is fixed by an assumed volume for each oxide, which the added thickness mostly repeats.", "note": "This is one small glass. Its step scatters from glass to glass by 0.6 to 1.2 V, depending on the layer, so only the mean of many is a prediction. A state's shares are as the DFT code divides it among the atoms, and another division would give other shares.", "zero_of_the_shifts": "The blank only adds HfO₂ to HfO₂, which should shift nothing, yet its vacuum step lies 0.26 ± 0.05 V from that of the stack with no layer, for an unknown cause. So the zero of these shifts is unsure by about that much, and those from the blank were mostly more negative than the measured ones.", "threshold_shift_of_all_cells_V": {"mean": -1.388, "standard_error": 0.07, "cells": 127, "mean_from_the_stack_with_no_layer": -1.122}, "r2SCAN": {"vacuum_step_hafnia_less_silica_eV": -0.267, "slab_gap_eV": 2.895, "highest_filled_state_shares": {"Si": 0.0, "O": 0.9, "Hf": 0.05, "Na": 0.05, "Mo": 0.0}, "lowest_empty_state_shares": {"Si": 0.01, "O": 0.37, "Hf": 0.05, "Na": 0.0, "Mo": 0.58}, "threshold_shift_V": -1.129, "largest_force_left_eV_per_angstrom": 0.116, "dopants": {"Mo": {"effective_coordination_number": 4.11, "oxygen_bond_angstrom": 1.796, "share_of_its_oxygens_on_Si": 0.11, "share_of_its_oxygens_on_Hf": 0.56}, "Na": {"effective_coordination_number": 3.88, "oxygen_bond_angstrom": 2.357, "share_of_its_oxygens_on_Si": 0.43, "share_of_its_oxygens_on_Hf": 0.52}}, "Si_O_Si_bridges": 46, "oxygens_on_one_Si": 4, "O_O_bonds": 0}, "structure_from_the_learned_potentials": {"cell_angstrom": [10.5, 10.5, 29.0], "elements": "Si O O Si O O O O O O O O O O Si O O O O Si O Si O Si O O O Si O O Si O Si Si O O O O O Si O O Si Si Si Si Si O O O O O O Si Si O O O Si Si Si Si O O O O O O Si Si O O O O Hf O O Hf Hf O O Hf O O O O O Hf Hf O O Hf Hf O O Hf O O O O O Hf O O O Hf Hf Hf O O Hf O O O Hf O O O O O O O O Hf O Hf Hf Hf Hf O O O O O O O O Hf Hf Hf Hf O O O O O Na O O O O Na Mo O O O Na Na Na Mo Na", "tags": "10011111001101001000000010101101100110010001010000011001001111001111100122122122222111111222112121112121222112121222112211221121211122121222111111111111111111111", "positions_angstrom": [[5.502, 5.427, 10.091], [6.033, 1.217, 6.438], [3.886, 8.082, 8.754], [3.349, 4.466, 12.086], [1.151, 1.359, 12.079], [0.402, 6.874, 11.888], [10.076, 0.565, 9.987], [7.015, 4.94, 10.54], [4.447, 2.524, 8.165], [1.002, 2.716, 5.401], [3.156, 2.937, 12.567], [7.693, 2.662, 11.756], [8.086, 0.843, 8.124], [1.335, 7.93, 9.78], [3.244, 1.565, 8.694], [6.092, 9.52, 7.97], [1.795, 4.774, 11.615], [9.304, 9.105, 8.173], [6.905, 5.936, 6.166], [1.547, 9.244, 6.005], [5.449, 5.414, 8.417], [9.769, 4.477, 8.634], [0.288, 3.91, 7.534], [2.596, 6.413, 6.128], [6.479, 0.449, 12.458], [10.462, 9.365, 5.726], [8.055, 9.45, 10.331], [6.982, 0.121, 7.14], [3.903, 5.388, 13.279], [4.308, 4.537, 10.736], [2.14, 1.703, 6.016], [9.455, 4.647, 11.817], [4.572, 8.167, 11.517], [4.805, 9.402, 8.941], [7.857, 9.764, 6.072], [8.923, 3.448, 9.542], [2.968, 7.947, 11.737], [8.753, 5.523, 7.944], [1.642, 5.239, 5.53], [2.748, 1.59, 11.826], [5.622, 3.816, 6.265], [9.032, 7.354, 6.109], [8.516, 5.862, 6.38], [7.755, 1.407, 12.788], [4.952, 2.414, 6.614], [10.476, 0.36, 11.553], [9.152, 8.893, 6.537], [4.192, 6.049, 6.108], [2.104, 0.169, 5.464], [2.278, 7.878, 5.423], [9.487, 4.816, 5.518], [2.876, 1.81, 10.224], [0.656, 9.412, 11.836], [5.515, 5.344, 6.781], [2.284, 7.912, 8.505], [5.035, 9.387, 10.526], [2.138, 6.531, 7.683], [2.01, 1.713, 7.652], [8.809, 10.293, 9.239], [1.387, 8.065, 11.386], [0.346, 5.362, 11.297], [8.231, 3.925, 10.954], [3.814, 0.082, 8.532], [1.738, 9.137, 7.608], [0.098, 5.42, 9.684], [9.202, 0.637, 12.537], [5.344, 6.884, 10.857], [3.714, 0.425, 12.414], [5.091, 10.429, 13.176], [0.465, 4.179, 5.943], [3.65, 2.209, 5.666], [5.143, 8.774, 12.928], [7.276, 10.095, 23.532], [2.028, 3.084, 23.55], [7.27, 8.25, 19.408], [2.029, 10.089, 23.538], [4.472, 6.581, 23.599], [2.254, 8.42, 19.49], [5.901, 3.084, 22.058], [9.716, 3.088, 23.596], [7.276, 3.092, 23.526], [0.656, 10.09, 22.066], [9.718, 6.591, 23.59], [8.634, 6.617, 19.69], [8.97, 4.867, 17.954], [7.39, 8.964, 15.625], [6.354, 1.739, 17.578], [10.148, 3.096, 18.127], [7.602, 4.836, 19.486], [2.028, 6.591, 23.548], [4.472, 3.079, 23.594], [0.658, 3.091, 22.075], [2.254, 4.854, 19.418], [3.437, 2.86, 19.464], [10.041, 4.839, 21.78], [4.901, 3.213, 18.144], [2.064, 8.337, 21.586], [0.808, 10.095, 19.94], [6.571, 10.129, 19.867], [6.186, 4.818, 18.04], [7.313, 8.339, 21.581], [10.092, 6.613, 18.283], [10.039, 8.34, 21.774], [0.933, 6.581, 19.957], [2.068, 4.842, 21.593], [8.571, 8.34, 23.163], [3.32, 1.332, 23.171], [7.384, 1.468, 19.358], [9.23, 8.262, 13.746], [7.314, 4.847, 21.577], [2.259, 1.249, 19.507], [4.471, 10.082, 23.596], [8.624, 3.089, 19.666], [9.717, 10.09, 23.589], [8.567, 1.339, 23.16], [7.311, 1.34, 21.574], [1.136, 1.32, 17.887], [6.103, 3.048, 19.927], [10.04, 1.342, 21.776], [4.785, 1.332, 21.775], [3.318, 10.085, 19.087], [8.943, 8.711, 18.342], [4.79, 4.836, 21.784], [3.32, 8.331, 23.172], [3.604, 4.794, 17.885], [4.979, 6.415, 17.969], [8.568, 4.839, 23.163], [10.389, 10.115, 17.995], [5.902, 10.085, 22.064], [5.982, 8.122, 17.888], [7.738, 1.798, 14.334], [5.141, 0.387, 14.708], [2.064, 1.344, 21.586], [4.788, 8.333, 21.781], [4.885, 6.163, 15.856], [7.278, 6.59, 23.542], [0.93, 4.946, 17.97], [0.659, 6.59, 22.071], [5.907, 6.586, 22.069], [3.323, 4.832, 23.176], [5.934, 2.205, 15.362], [6.095, 6.537, 19.928], [3.433, 6.845, 19.237], [0.949, 3.134, 19.898], [10.304, 3.093, 16.22], [10.114, 9.904, 15.952], [8.86, 4.734, 15.632], [9.05, 1.083, 18.272], [9.501, 6.935, 16.265], [5.309, 3.335, 13.841], [4.224, 2.587, 16.382], [8.859, 7.392, 9.623], [5.549, 5.114, 14.494], [6.671, 4.175, 15.64], [6.695, 6.0, 13.591], [1.031, 8.287, 17.925], [9.954, 1.429, 14.894], [2.141, 3.682, 16.148], [7.536, 8.738, 12.355], [9.024, 8.498, 15.435], [5.228, 10.007, 17.021]]}, "structure_after_r2SCAN": {"cell_angstrom": [10.5, 10.5, 29.0], "elements": "Si O O Si O O O O O O O O O O Si O O O O Si O Si O Si O O O Si O O Si O Si Si O O O O O Si O O Si Si Si Si Si O O O O O O Si Si O O O Si Si Si Si O O O O O O Si Si O O O O Hf O O Hf Hf O O Hf O O O O O Hf Hf O O Hf Hf O O Hf O O O O O Hf O O O Hf Hf Hf O O Hf O O O Hf O O O O O O O O Hf O Hf Hf Hf Hf O O O O O O O O Hf Hf Hf Hf O O O O O Na O O O O Na Mo O O O Na Na Na Mo Na", "tags": "10011111001101001000000010101101100110010001010000011001001111001111100122122122222111111222112121112121222112121222112211221121211122121222111111111111111111111", "positions_angstrom": [[5.512, 5.417, 10.089], [6.033, 1.217, 6.438], [3.886, 8.082, 8.754], [3.364, 4.46, 12.056], [1.142, 1.367, 12.057], [0.416, 6.852, 11.882], [10.096, 0.554, 9.959], [7.026, 4.933, 10.526], [4.447, 2.524, 8.165], [1.002, 2.716, 5.401], [3.142, 2.943, 12.573], [7.692, 2.619, 11.674], [8.086, 0.843, 8.124], [1.325, 7.918, 9.771], [3.244, 1.565, 8.694], [6.092, 9.52, 7.97], [1.811, 4.757, 11.564], [9.304, 9.105, 8.173], [6.905, 5.936, 6.166], [1.547, 9.244, 6.005], [5.449, 5.414, 8.417], [9.769, 4.477, 8.634], [0.288, 3.91, 7.534], [2.596, 6.413, 6.128], [6.48, 0.422, 12.391], [10.462, 9.365, 5.726], [8.068, 9.448, 10.332], [6.982, 0.121, 7.14], [3.894, 5.449, 13.202], [4.321, 4.509, 10.708], [2.14, 1.703, 6.016], [9.468, 4.612, 11.801], [4.567, 8.154, 11.512], [4.805, 9.402, 8.941], [7.857, 9.764, 6.072], [8.93, 3.435, 9.519], [2.967, 7.932, 11.715], [8.753, 5.523, 7.944], [1.642, 5.239, 5.53], [2.735, 1.604, 11.811], [5.622, 3.816, 6.265], [9.032, 7.354, 6.109], [8.516, 5.862, 6.38], [7.756, 1.378, 12.72], [4.952, 2.414, 6.614], [10.484, 0.349, 11.529], [9.152, 8.893, 6.537], [4.192, 6.049, 6.108], [2.104, 0.169, 5.464], [2.278, 7.878, 5.423], [9.487, 4.816, 5.518], [2.857, 1.836, 10.21], [0.68, 9.412, 11.805], [5.515, 5.344, 6.781], [2.284, 7.912, 8.505], [5.048, 9.368, 10.52], [2.138, 6.531, 7.683], [2.01, 1.713, 7.652], [8.812, 10.294, 9.236], [1.39, 8.051, 11.379], [0.356, 5.343, 11.286], [8.235, 3.909, 10.93], [3.814, 0.082, 8.532], [1.738, 9.137, 7.608], [0.091, 5.426, 9.677], [9.203, 0.619, 12.491], [5.334, 6.871, 10.847], [3.707, 0.429, 12.352], [5.082, 10.447, 13.12], [0.465, 4.179, 5.943], [3.65, 2.209, 5.666], [5.111, 8.788, 12.921], [7.292, 10.228, 23.34], [2.045, 3.217, 23.357], [7.29, 8.39, 19.215], [2.045, 10.222, 23.345], [4.488, 6.714, 23.406], [2.262, 8.557, 19.304], [5.917, 3.217, 21.866], [9.732, 3.221, 23.403], [7.292, 3.225, 23.333], [0.672, 10.223, 21.873], [9.734, 6.724, 23.397], [8.646, 6.761, 19.504], [8.992, 5.006, 17.775], [7.407, 9.063, 15.355], [6.366, 1.879, 17.375], [10.157, 3.212, 17.947], [7.617, 4.975, 19.293], [2.044, 6.724, 23.356], [4.488, 3.212, 23.401], [0.674, 3.224, 21.882], [2.251, 4.999, 19.229], [3.446, 2.964, 19.257], [10.057, 4.972, 21.588], [4.912, 3.357, 17.965], [2.081, 8.47, 21.393], [0.814, 10.227, 19.743], [6.583, 10.263, 19.666], [6.213, 4.952, 17.837], [7.329, 8.472, 21.388], [10.104, 6.748, 18.103], [10.055, 8.473, 21.582], [0.945, 6.714, 19.764], [2.084, 4.975, 21.4], [8.587, 8.472, 22.97], [3.336, 1.465, 22.978], [7.388, 1.6, 19.166], [9.307, 8.317, 13.57], [7.33, 4.98, 21.384], [2.262, 1.374, 19.315], [4.487, 10.215, 23.404], [8.632, 3.221, 19.463], [9.734, 10.222, 23.396], [8.584, 1.472, 22.967], [7.327, 1.473, 21.382], [1.139, 1.444, 17.691], [6.114, 3.181, 19.731], [10.056, 1.476, 21.583], [4.801, 1.466, 21.582], [3.329, 10.22, 18.91], [8.946, 8.852, 18.134], [4.806, 4.968, 21.591], [3.336, 8.464, 22.979], [3.636, 4.943, 17.743], [5.008, 6.551, 17.812], [8.584, 4.972, 22.97], [10.401, 10.243, 17.802], [5.918, 10.218, 21.871], [6.038, 8.236, 17.682], [7.747, 1.816, 14.25], [5.127, 0.488, 14.622], [2.08, 1.477, 21.394], [4.804, 8.466, 21.588], [4.92, 6.277, 15.682], [7.294, 6.724, 23.349], [0.963, 5.095, 17.768], [0.675, 6.723, 21.879], [5.923, 6.718, 21.876], [3.339, 4.966, 22.984], [5.94, 2.334, 15.202], [6.106, 6.663, 19.727], [3.445, 7.005, 19.048], [0.954, 3.273, 19.698], [10.326, 3.25, 16.041], [10.135, 10.023, 15.758], [8.904, 4.894, 15.445], [9.056, 1.204, 18.093], [9.514, 7.061, 16.089], [5.404, 3.453, 13.636], [4.24, 2.799, 16.173], [8.993, 7.411, 9.682], [5.601, 5.245, 14.339], [6.729, 4.304, 15.455], [6.704, 6.172, 13.41], [1.034, 8.423, 17.74], [9.985, 1.554, 14.759], [2.16, 3.874, 15.947], [7.458, 8.648, 12.354], [9.057, 8.613, 15.24], [5.337, 10.112, 16.794]]}, "run_times": ["melt and quench of 2 cells with the learned potential PET-MAD, 64 runs (161 atoms): 1,928 to 7,036 s each on 4 vCPUs (AMD EPYC, Intel Xeon).", "r²SCAN relaxation, 127 runs (161 atoms): 103 to 718 s each on 16 vCPUs (AMD EPYC, Intel Xeon).", "HSE06 single point, 4 runs (161 atoms): 745 to 790 s each on 16 vCPUs (AMD EPYC, Intel Xeon)."]}